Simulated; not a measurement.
{"formula": "Hf2CoB2", "space_group": "P4/mbm", "property": "Bader charges", "method": {"name": "r²SCAN, with Bader's analysis of the density", "program": "our DFT code", "known_error": "In our tests on over 100 crystals, our DFT code's and VASP's mean charges of an element differed by 0.01 e in the median, and by about 0.3 e at most, in perchlorates, where our DFT code's match a calculation with all the electrons."}, "notes": ["A Bader charge is not an oxidation state: in a salt it's usually smaller, and in an alloy it also counts how the atoms share the space.", "Our own script averages the atoms' charges, and gives any maximum of the density on a bond between two like atoms of a non-metal or metalloid to those atoms.", "Electrons between the atoms, as in an electride, count as an atom's unless the density has a maximum there.", "The values leave out spin–orbit coupling.", "The remaining notes are on the crystal's structure and ground state.", "r²SCAN puts the magnetic metals Cr, Fe and Co too low in energy beside many of their compounds, so one that has been made can seem unstable, most of all where that element is among its competing phases.", "r²SCAN can give a metal moments that are too large, or that the real one lacks, and can choose the wrong order."], "values": {"mean_charges_e": {"Hf": 1.65, "Co": -0.52, "B": -1.39}, "mean_basin_volumes_Å3": {"Hf": 12.2, "Co": 14.3, "B": 11.7}}, "structure": {"cell": {"a": 6.087, "c": 3.356}, "sites": [["Hf", "4g", 0.1831, 0.6831, 0], ["Co", "2b", 0, 0, 0.5], ["B", "4h", 0.3973, 0.8973, 0.5]], "relaxed_in": "r²SCAN", "starting_structure": "a calculated one from the Alexandria database"}, "ground_state": {"method": "r²SCAN", "program": "our DFT code", "energy_above_hull_meV_per_atom": 79, "magnetic_order": "ferromagnetic"}, "run_times": {"this_property": ["Our DFT code, r²SCAN single point with Bader charges (10 atoms, 784 k-points, spin-polarised): 55 s on 16 vCPUs (Intel Xeon)."]}}